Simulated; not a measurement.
{"formula": "Ti4O7", "space_group": "P-1", "property": "relaxed structure and ground state", "method": {"name": "vdW-DF2", "program": "VASP 6.6.1", "in_general": "The crystal is relaxed with density functional theory in VASP, a plane-wave PAW code, using vdW-DF2, a nonlocal van der Waals functional, with spin. DFT starts from a learned potential's guess (PET-MAD or PET-OMat) where that lies near the starting structure, and from the starting structure too where the guess goes far. A few collinear magnetic orders are tried wherever a moment survives, and the relaxation keeps the starting symmetry unless such an order lowers it. All this is at 0 K, for perfectly ordered crystals, without zero-point energy, spin–orbit coupling or a Hubbard U. VASP gives the energies, forces and stresses, and our own optimiser moves the atoms and the cell, with the stress corrected for the finite cutoff.", "caveats": ["The ground state's runs didn't search the filling of the open d or f shell, so a state of lower energy, perhaps with a gap, may have been missed."]}, "values": {"volume_Å3_per_atom": 11.23, "density_g_per_cm3": 4.08, "formation_energy_eV_per_atom": -3.307, "band_gap_eV": 0.0, "magnetic_order": "ferromagnetic", "net_spin_moment_μB_per_formula_unit": 0.98, "largest_atomic_spin_moment_μB": 0.32}, "structure": {"cell": {"a": 5.709, "b": 7.048, "c": 7.251, "alpha": 64.37, "beta": 71.37, "gamma": 75.32}, "sites": [["Ti", "2i", 0.186, 0.0978, 0.2618], ["Ti", "2i", 0.1902, 0.0975, 0.7595], ["Ti", "2i", 0.2805, 0.6228, 0.5923], ["Ti", "2i", 0.2855, 0.6315, 0.085], ["O", "2i", 0.0272, 0.1721, 0.5182], ["O", "2i", 0.0866, 0.3838, 0.7619], ["O", "2i", 0.1712, 0.7762, 0.7991], ["O", "2i", 0.2053, 0.9477, 0.0657], ["O", "2i", 0.3545, 0.3352, 0.0874], ["O", "2i", 0.3944, 0.5333, 0.345], ["O", "2i", 0.4653, 0.8965, 0.3697]], "relaxed_in": "vdW-DF2", "starting_structure": "a measured one from the Crystallography Open Database", "before_relaxation": {"space_group": "P-1", "cell": {"a": 5.594, "b": 6.913, "c": 7.13, "alpha": 64.09, "beta": 70.98, "gamma": 75.32}, "sites": [["Ti", "2i", 0.1813, 0.0987, 0.2582], ["Ti", "2i", 0.1875, 0.1005, 0.7573], ["Ti", "2i", 0.2826, 0.6281, 0.5915], ["Ti", "2i", 0.2828, 0.6319, 0.0892], ["O", "2i", 0.0271, 0.1692, 0.5218], ["O", "2i", 0.0862, 0.3862, 0.7631], ["O", "2i", 0.1762, 0.7792, 0.8001], ["O", "2i", 0.2091, 0.9468, 0.0622], ["O", "2i", 0.3536, 0.3404, 0.083], ["O", "2i", 0.3915, 0.5318, 0.3456], ["O", "2i", 0.4602, 0.8956, 0.373]]}}, "measured": ["Measured at an unlisted temperature: a = 5.594 Å, b = 6.913 Å, c = 7.130 Å, α = 64.09°, β = 70.98° and γ = 75.32° (Hodeau and Marezio, Journal of Solid State Chemistry, 1979; COD 1008049). The relaxed volume is 6.2% larger. In the measured cell, the relaxed fractional coordinates put every atom within 0.05 Å of its measured place."], "notes_on_the_results": {"notes": ["Relaxed Ti₄O₇: space group P-1, 22 atoms in the primitive cell, 11.23 Å³ per atom, 4.08 g/cm³", "Neighbours: Ti1, Ti2, Ti3 and Ti4 have 6 O at 1.88 to 2.23 Å [TiO₆ octahedron, uneven bonds, angles 76 to 105°]. O1, O3 and O4 have 4 Ti at 2.02 to 2.23 Å. O2, O5 and O6 have 3 Ti at 1.88 to 2.06 Å. O7 has 3 Ti (1 at 1.89, 1 at 1.96 and 1 at 2.17 Å). The shortest Ti–Ti distance is 2.90 Å.", "Formation energy: −3.307 eV per atom, from hcp Ti (space group P6_3/mmc) and O₂ molecules.", "Magnetism: ferromagnetic, with a net moment of 0.98 μB per formula unit (μ₀M = 0.092 T). The moments within atomic spheres, whose radii are about 0.4 of each atom's shortest bond and so grow with it, are Ti1 0.07, Ti2 0.06, Ti3 0.24, Ti4 0.32 μB.", "This is the lowest state found from eight collinear starts. On the structure relaxed from parallel spins, rougher runs with fewer k-points give the states these energies in meV per magnetic atom: parallel, 0; parallel (0.3 μB on only half of the Ti), +6.7; no moments, +21. With each relaxed and with the full k-points, the best other state lies 16.7 meV per magnetic atom higher. The atoms that count as magnetic here are half of the Ti.", "Band gap (vdW-DF2): none, so it is a metal. The density of states at the Fermi level, averaged over about 0.1 eV, is 0.48 per eV per atom. Its spin polarisation is 30%, in favour of the majority spin. It isn't a half-metal: the minority spin has a gap of 2.70 eV, but the Fermi level lies 0.30 eV above it."]}, "run_times": {"this_calculation": ["The learned potential PET-MAD, first guess at the structure, which DFT may not use (22 atoms): 12 s on 4 vCPUs (AMD EPYC).", "VASP, vdW-DF2 single point, 12 runs: from 2.0 min (22 atoms, 60 k-points, light settings) to 24 min (44 atoms, 32 k-points, spin-polarised, light settings) on 32 vCPUs, summing to 76 min.", "The learned potential PET-OMat, finite-difference Hessian to precondition DFT's relaxation, 2 runs (22 atoms): 13 to 14 s each on 4 vCPUs (AMD EPYC).", "VASP, vdW-DF2 relaxation, 2 runs (22 atoms, 96 k-points): 21 min (5 steps) and 54 min (spin-polarised, 10 steps) on 32 vCPUs.", "VASP, vdW-DF2 single point with band energies (22 atoms, 210 k-points, bands at 345 k-points, spin-polarised): 36 min on 32 vCPUs (AMD EPYC).", "Together these used 99 vCPU-hours."]}}